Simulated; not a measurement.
{"formula": "La2Rh3PtGe4", "space_group": "P-4m2", "property": "optical response and colour of a metal", "method": {"name": "r²SCAN", "program": "dft", "known_error": "In our tests on 21 metals, its reflectance near 633 nm missed the measured one by 4 percentage points in the median, but by 19 to 28 in copper, TiN and AuAl₂, and in an earlier test by 38 in VN."}, "notes": ["The spectrum is that of independent particles, without local fields or spin–orbit coupling. The free electrons' damping isn't calculated, but taken as 0.1 eV. The transitions between bands are smeared by 0.1 eV, and their lifetimes, which would smooth peaks and dips, are left out.", "A reflectance is a flat surface's at normal incidence, and the colour is that of its mirror reflection in daylight. They and ε are means over polarisations. The film is free-standing and has that mean ε, and the sunlight is AM1.5G. The sphere is far smaller than the wavelength, and a value for a range is a mean over photon energy.", "r²SCAN misplaces the f levels of La, so the transitions from or to them are unreliable.", "The lowest plasmon is taken as the first energy at which ε₁ rises through zero with an ε₂ under 2, or under 5 if that zero is sharp. The strongest peak of energy loss can lie far higher. Over 8 eV ε₁ often grazes zero, so the plasmon can be many eV wide, and another zero could have counted. Its energy hasn't been tested against measurement."], "values": {"unscreened_plasma_energy_of_free_electrons_eV": 3.82, "least_unscreened_plasma_energy_over_polarisations_eV": 1.87, "polarisation_of_plasmon_and_onset": "across c", "lowest_plasmon_eV": 15.08, "interband_onset_eV": null, "reflectance_percent": {"450 nm": 43, "550 nm": 42, "633 nm": 49, "650 nm": 51}, "permittivity_at_633_nm": {"ε1": -2.1, "ε2": 12}, "interband_ε2": {"0.5 eV": 62, "0.75 eV": 54, "1 eV": 43, "1.25 eV": 28, "1.5 eV": 20, "2 eV": 11, "3 eV": 11, "5 eV": 8.5}, "plasmonic_quality_−ε1/ε2_at_633_nm": 0.18, "colour_CIELAB": {"L*": 72, "a*": 5, "b*": 0, "C*": 5}, "sunlight_absorbed_by_an_opaque_piece_percent": 43, "daylight_through_a_10_nm_film_percent": 37, "width_of_hyperbolic_range_eV": 0.0, "absorption_of_a_small_sphere_in_water_um2_per_um3": {"400 to 700 nm": 20, "700 to 1350 nm": 6.1}, "mean_interband_ε2_from_800_to_2500_nm": 40}, "structure": {"cell": {"a": 4.279, "c": 10.245}, "sites": [["La", "2g", 0, 0.5, 0.2596], ["Rh", "1a", 0, 0, 0], ["Rh", "2g", 0, 0.5, 0.6253], ["Pt", "1b", 0.5, 0.5, 0], ["Ge", "1c", 0.5, 0.5, 0.5], ["Ge", "1d", 0, 0, 0.5], ["Ge", "2g", 0, 0.5, 0.8655]], "relaxed_in": "r²SCAN", "starting_structure": "a calculated one from the Alexandria database"}, "ground_state": {"method": "r²SCAN", "program": "dft", "energy_above_hull_meV_per_atom": 52, "magnetic_order": "none"}, "notes_on_the_results": {"notes": ["The free electrons' plasma energy is 3.82 eV (4.5 across c and 1.9 along c). The plasmon is given for light polarised across c, where the crystal conducts best. That polarisation's ε₁ first rises through zero at 2.12 eV, but with an ε₂ of 12 that is too damped to count as a plasmon. The lowest zero that is sharp, or has little loss, is the plasmon at 15.08 eV.", "For light polarised across c, the ε₂ of the transitions between bands is already over 1 at 0.3 eV, the lowest energy that is looked at, so no onset is given. A clear window, in which it stays under 1 just above the plasmon, is looked for only where the plasmon lies under 5 eV.", "At 633 nm, depending on the polarisation, it reflects 48% across c and 52% along c, a contrast of 5 points by the unrounded values.", "The absorption of a small sphere of it in water has no strong, clear peak between 0.5 and 5 eV, but rises to 50 μm² per μm³ by 5 eV. The sphere's plasmon needs ε₁ near −3.5 and a small ε₂.", "From 0.3 eV, the lowest energy that is looked at, to 0.93 eV, ε₁ is negative for one polarisation and positive for another, and that is the widest of several such stretches. But to count as hyperbolic it has to be larger in size than ε₂ in both, and no such range is 0.05 eV wide. Within that stretch it comes nearest at 0.30 eV, where ε is −180 + 137i across c and 65 + 100i along c."]}, "run_times": {"this_property": ["r²SCAN single point with independent-particle optics (10 atoms, 294 k-points, 147-point k-mesh for the optics, 175 bands, k·p interpolation between the k-points): 2.1 min on 4 vCPUs (AMD EPYC)."]}}